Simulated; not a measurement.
{"formula": "ZnIn2", "space_group": "I4/mcm", "property": "plasma frequency and Fermi velocity", "method": {"name": "r²SCAN", "program": "The DFT code and BoltzTraP2 26.3.1", "known_error": "In our tests on 28 metals, its plasma frequencies missed the measured ones by 13% in the median and were mostly too high, most of all in the magnets Fe and FeSn, at 1.7 and 2.6 times the measured."}, "notes": ["BoltzTraP2 interpolated the bands from 2615 irreducible k-points. The sums over the Fermi surface are at 300 K, without spin–orbit coupling. The plasma frequency is Drude's, unscreened. All electrons are taken to have one mean free path λ, which isn't calculated. Correlations that make electrons heavier are left out."], "values": {"plasma_frequency_eV": 8.85, "rms_fermi_velocity_1e5_m_per_s": 13.0, "resistivity_times_mean_free_path_1e-16_ohm_m2": 8.7, "lowest_plasma_frequency_eV": 8.8, "highest_plasma_frequency_eV": 8.94, "resistivity_times_mean_free_path_along_best_axis_1e-16_ohm_m2": 8.63, "resistivity_times_mean_free_path_along_worst_axis_1e-16_ohm_m2": 8.74}, "structure": {"cell": {"a": 7.106, "c": 5.25}, "sites": [["Zn", "4a", 0, 0, 0.25], ["In", "8h", 0.1556, 0.6556, 0]], "relaxed_in": "r²SCAN", "starting_structure": "a calculated one from the Alexandria database"}, "ground_state": {"method": "r²SCAN", "program": "dft", "energy_above_hull_meV_per_atom": 38, "magnetic_order": "none"}, "notes_on_the_results": {"notes": ["The plasma frequency is 8.80 eV in the ab plane and 8.94 along c, with a root mean square of 8.85. On their own k-mesh, these sums have 0.39 states per eV and atom at the Fermi level.", "The resistivity times λ is 8.74 × 10⁻¹⁶ Ω m² in the ab plane and 8.63 along c, with a harmonic mean of 8.70.", "The remaining notes are on the crystal's structure and ground state.", "The crystal lies 38 meV per atom above another structure of this formula, one from Alexandria in space group Fm-3m."]}, "run_times": {"this_property": ["r²SCAN single point with band energies, 2 runs (6 atoms, 320 k-points): 10 s (bands at 75 k-points) and 17 s (bands at 196 k-points) on 4 vCPUs (AMD EPYC).", "r²SCAN single point with band energies, 7 runs (6 atoms, 320 k-points): from 7 s (bands at 320 k-points) to 28 s (bands at 2,615 k-points) on 16 vCPUs (AMD EPYC), summing to 83 s.", "BoltzTraP2, band interpolation and Boltzmann transport, 5 runs (6 atoms, 7 bands): from 12 s (434 irreducible k-points) to 66 s (2,615 irreducible k-points) on 4 vCPUs (AMD EPYC), summing to 2.2 min.", "Together these used 33 vCPU-minutes."]}}